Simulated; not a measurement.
{"formula": "BaLu2O4", "space_group": "Pnma", "property": "point defect", "of": {"defect": "interstitial Lu"}, "method": {"name": "HSE06 supercell at one k-point, with the atoms relaxed from where r²SCAN left them after a search in PBEsol, and corrected for its size, with r²SCAN's changes of energy in a larger supercell of 168 atoms", "program": "VASP 6.6.1, with our DFT code for the band gap and the permittivities, and pydefect 0.10.1 for the correction", "known_error": "This sort of defect wasn't checked systematically, but donors' levels deeper than 0.1 eV were 0.3 eV from measured ones on average, and anion vacancies' 0.5 eV; those tests had no larger supercell and no relaxation in the hybrid."}, "notes": ["Charges from +3 to +1 were calculated, in a supercell of 84 atoms whose images lie 10.1 Å apart. There, at one mean-value k-point, away from Γ, VASP relaxed 32 defect structures with PBEsol, and then, with r²SCAN, the best at each charge that the defect held. A relaxation stops, often at its first step in the second functional, once it is predicted to gain under 4 meV more in the first or 8 meV in the second, and that gain is counted. One that runs out of steps may have up to 50 meV left. The size correction (after Kumagai and Oba) uses a static permittivity of 16.3 to 18.8 by axis.", "Each charge's spin was chosen at a k-point that splits degenerate levels, and in PBEsol unless another came close there, so a higher one may be the true one. Only its likeliest places were calculated, so a lower one may have been missed. Only the nearest neighbours are listed, so longer bonds may be left out.", "The remaining notes are on the crystal's structure and ground state.", "The gap in r²SCAN is typically 20 to 30% too narrow, by our tests."], "caution": "Some of these results are doubtful; see the notes after them.", "values": {"host_band_gap_eV": 4.72, "stable_charges": null, "transition_levels": [{"charges": "+3/+2", "above_valence_band_eV": 4.37, "below_conduction_band_eV": 0.35}, {"charges": "+2/+1", "above_valence_band_eV": null, "below_conduction_band_eV": null}, {"charges": "+1/0", "above_valence_band_eV": null, "below_conduction_band_eV": null}], "capture_of_a_carrier": {"charge_before": 2, "captures": "hole", "zero_phonon_line_eV": 4.37, "relaxation_energy_eV": 0.46, "mean_phonon_energy_meV": 53, "huang_rhys_factor": 8.7, "classical_barrier_to_nonradiative_capture_eV": 8.24, "emission_peak_if_radiative_eV": 3.91, "emission_width_at_300_K_eV": 0.42}}, "structure": {"cell": {"a": 10.299, "b": 3.379, "c": 11.93}, "sites": [["Ba", "4c", 0.2463, 0.25, 0.1499], ["Lu", "4c", 0.0724, 0.25, 0.3897], ["Lu", "4c", 0.0782, 0.25, 0.8921], ["O", "4c", 0.07, 0.25, 0.5738], ["O", "4c", 0.2908, 0.25, 0.8461], ["O", "4c", 0.3866, 0.25, 0.5179], ["O", "4c", 0.4804, 0.25, 0.2825]], "relaxed_in": "r²SCAN", "starting_structure": "a calculated one from the Materials Project"}, "ground_state": {"method": "r²SCAN", "program": "our DFT code", "energy_above_hull_meV_per_atom": 0, "magnetic_order": "none"}, "notes_on_the_results": {"notes": ["VASP then relaxed the perfect cell and four of the defect's structures in HSE06, on the same lattice. The perfect cell's atoms moved by up to 0.01 Å, which gained 0.02 eV, and the defect's structures were given the same moves beforehand. The valence-band top is the perfect cell's highest level, moved by r²SCAN's step from its k-point to the true top. The gap of 4.72 eV is HSE06's by our DFT code on r²SCAN's structure, plus the 0.03 eV by which relaxing widened it at the cell's k-point.", "With r²SCAN, VASP also relaxed the states that are stable or nearly so in a larger supercell, of 168 atoms whose images lie 14.5 Å apart, and corrected them likewise. That changed their energies by −0.18 eV at +3, −0.18 eV at +2 and −0.17 eV at +1. HSE06 wasn't run in that cell, and its energies at those charges are given the same changes.", "As the Fermi level rises through the gap, the defect's charge seems to go from +3 to +2, then +1, then 0. (+3/+2) lies 4.37 eV above the valence-band top and 0.35 eV below the conduction-band bottom. (+2/+1) isn't settled: at a charge of +1, a further electron may well be held like the one before it, but this method can't show by how much. (+1/0) isn't settled: at a charge of +1, a further electron may well be held like the one before it, but this method can't show by how much. It isn't known whether the defect can turn negative.", "Counting from the valence-band top, the study from r²SCAN's energies, in HSE06's gap of 4.69 eV on r²SCAN's structure, has (+3/+2) at 4.08 eV; (+2/+1) not settled; (+1/0) not settled. That study's energy at a charge of +2 isn't plain r²SCAN's, whose self-interaction tends to spread a carrier. The trapped electron's energy is taken from its orbital, as calculated in the same structure without that carrier. Not all of that study's levels are settled.", "At a charge of +3, it has 5 O at 2.02 to 2.21 Å, and one Ba atom has moved 0.9 Å away from it. At a charge of +2, with one unpaired electron, it has 5 O at 2.03 to 2.25 Å, and one Ba atom has moved 0.9 Å away from it.", "At a charge of +1 it can rearrange, but the best such structure that was found misses being stable by 0.11 eV where it comes nearest: it has 4 O at 1.99 to 2.24 Å.", "The defect's own relaxation in HSE06 gained 0.02 eV at +3, 0.02 eV at +2 and 0.02 eV at +1. With self-interaction taken out, the study in r²SCAN traps an electron 0.61 eV from the conduction-band bottom, at a charge of +2. Methods can differ by half an eV or more on such a carrier, even on one structure.", "At a charge of +2 the defect can capture a hole from the valence-band top, which frees 4.37 eV. The atoms then move, by 2.0 amu^½ Å in mass-weighted distance, and give 0.46 eV to phonons, so the emission peaks at 3.91 eV. Of that relaxation, 0.26 eV is the correction for the cell's size, mostly for the ions' polarisation beyond it. The motion and its forces are only those within the cell. By the forces that set off that motion, the phonons' mean energy is 53 meV, and so the Huang–Rhys factor is 8.7. That makes the band 0.37 eV wide at half its height in the cold, and 0.42 eV at 300 K. The two states' parabolas cross 8.2 eV up, which is the classical barrier to capture without light. Any error in HSE06's gap passes into these energies. Stiff modes rule the phonons' mean energy, so the Huang–Rhys factor is a lower bound. In our one test, HSE06 put the emission of C in GaN 0.6 eV too low.", "These further numbers aren't settled. By HSE06's own states, at +3, +2 and +1, (+2/+1) lies 0.01 eV inside the conduction band.", "HSE06 often makes so wide a gap too narrow, by a few tenths of an eV or, in the widest, by over 2 eV, so levels may lie further from one edge or both than is given, and one just inside the true gap may be missed.", "The remaining notes are on the crystal's structure and ground state.", "Learned potentials relaxed some other structures of this formula and put them higher, and DFT didn't calculate them, so one may still be lower."]}, "run_times": {"this_property": ["Our DFT code, r²SCAN single point (28 atoms, 24 k-points): 40 s on 4 vCPUs (Intel Xeon Platinum 8259CL).", "Our DFT code, HSE06 single point with band energies (28 atoms, 12 k-points, bands at 3 k-points): 2.3 min on 16 vCPUs (AMD EPYC).", "Our DFT code, r²SCAN single point with band energies (28 atoms, 48 k-points, bands at 4 k-points): 24 s on 4 vCPUs (AMD EPYC 9R45).", "Our DFT code, r²SCAN DFPT Γ-point phonons, permittivity and Born charges with their ground state (28 atoms, 24 k-points, further k-points of its own for the field's response): 7 s on one H100 GPU.", "pydefect, finite-size charge corrections, 53 runs: 2 to 7 s each on 4 vCPUs, summing to 2.4 min.", "Its runs, timed or not, include those on the perfect crystal, and the semilocal search for the defect's structures."]}}